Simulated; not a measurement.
{"formula": "Tl2MnBr3F", "space_group": "Immm", "property": "magnetic ground state among collinear orders", "method": {"name": "r²SCAN+U+rVV10 (U = 1.7 eV on Mn)", "program": "dft", "known_error": "On oxides and halides with a U in our tests, it told rightly whether a magnet has a net moment or is an antiferromagnet in 158 of 184, missed measured ordered moments by 0.3 μB on average, and gave an order to 10 of 11 that really have none. Its competing phases and elements may have used any of our builds. Put on one zero, their energies agreed within 0.13 meV per atom in nine of ten, but about one magnetic run in fifty ended in another state."}, "notes": ["The moments are spins alone, and a site's is that within a sphere whose radius is about 0.4 of its atom's shortest bond.", "The values with spin–orbit coupling rest on a further run, with no atom moved and the spins started along c. All the others leave it out.", "In our tests on five chlorides and bromides, the gap in r²SCAN with a U was up to 1.5 eV too narrow. We have tested no fluoride, whose gap may be several eV too narrow.", "With spin–orbit coupling a gap in r²SCAN+U+rVV10 is usually too narrow, so it needn't be nearer the real one than the gap without."], "caution": "Some of these results are doubtful; see the notes after them.", "structure": {"cell": {"a": 4.062, "b": 5.399, "c": 17.322}, "sites": [["Tl", "4i", 0, 0, 0.3492], ["Mn", "2a", 0, 0, 0], ["Br", "2d", 0.5, 0, 0.5], ["Br", "4i", 0, 0, 0.1587], ["F", "2b", 0, 0.5, 0.5]], "relaxed_in": "r²SCAN+U+rVV10 (U = 1.7 eV on Mn)", "starting_structure": "a calculated one from the Alexandria database"}, "values": {"magnetic_order": "antiferromagnetic", "kind_of_order_is_decided_in_this_method": true, "net_moment_μB_per_formula_unit": 0.0, "site_moments_μB": {"Mn": [4.09, -4.09]}, "with_spin_orbit": {"sizes_of_spin_moments_μB": {"Mn": 4.09}}, "without_it_on_the_same_k_points": {"sizes_of_spin_moments_μB": {"Mn": 4.09}}, "list_of_orders": [{"order": "the ground state's order (spins opposed in all of the Mn–Mn pairs at 4.07 Å, all at 5.41 Å and half at 9.29 Å)", "energy_meV_per_magnetic_atom": -23}, {"order": "spins opposed in none of the Mn–Mn pairs at 4.07 Å, all at 5.41 Å and half at 9.29 Å", "energy_meV_per_magnetic_atom": -16.7}, {"order": "spins opposed in all of the Mn–Mn pairs at 4.07 Å, none at 5.41 Å and half at 9.29 Å", "energy_meV_per_magnetic_atom": -7.9}, {"order": "parallel spins", "energy_meV_per_magnetic_atom": 0}]}, "ground_state": {"method": "r²SCAN+U+rVV10", "program": "dft", "energy_above_hull_meV_per_atom": 28}, "notes_on_the_results": {"notes": ["By their coarse meshes of k-points, the list's energies can be several meV off.", "Spins are opposed in all of the Mn–Mn pairs at 4.06 Å and in all at 5.40 Å. The spins form alternating (110) layers, 3.2 Å apart. The pairs that Br or F bridges at over 140° are Mn–F–Mn at 4.06 Å (180°), all opposed; and Mn–Br–Mn at 5.40 Å (180°), all opposed.", "This is the lowest state found from five collinear starts. The list's distances and energies, per Mn, are from rougher runs with fewer k-points, on the structure relaxed from parallel spins. With the two compared states relaxed and with the full k-points, this state lies 23 meV per Mn below parallel spins. The list leaves out further states, from +0.1 up."]}}